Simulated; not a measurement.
{"formula": "Cu5SeS2", "space_group": "I4/mmm", "property": "optical response and colour of a metal", "method": {"name": "r²SCAN+rVV10", "program": "dft", "known_error": "In our tests on 21 metals, its reflectance near 633 nm missed the measured one by 4 percentage points in the median, but by 19 to 28 in copper, TiN and AuAl₂, and in an earlier test by 38 in VN."}, "notes": ["The spectrum is that of independent particles, without local fields or spin–orbit coupling. The free electrons' damping isn't calculated, but taken as 0.1 eV. The transitions between bands are smeared by 0.1 eV, and their lifetimes, which would smooth peaks and dips, are left out.", "A reflectance is a flat surface's at normal incidence, and the colour is that of its mirror reflection in daylight. They and ε are means over polarisations. The film is free-standing and has that mean ε, and the sunlight is AM1.5G. The sphere is far smaller than the wavelength, and a value for a range is a mean over photon energy.", "r²SCAN+rVV10 puts the filled d bands of Cu too high, so any transitions from them begin too low, in a true metal by some tenths of an eV. Local fields would change ε most for light polarised perpendicular to its layers.", "The lowest plasmon is taken as the first energy at which ε₁ rises through zero with an ε₂ under 2, or under 5 if that zero is sharp. The strongest peak of energy loss can lie far higher."], "values": {"unscreened_plasma_energy_of_free_electrons_eV": 2.95, "least_unscreened_plasma_energy_over_polarisations_eV": 1.44, "polarisation_of_plasmon_and_onset": "across c", "lowest_plasmon_eV": 1.21, "interband_onset_eV": null, "width_of_clear_window_above_plasmon_eV": 0.26, "reflectance_percent": {"450 nm": 38, "550 nm": 33, "633 nm": 33, "650 nm": 33}, "permittivity_at_633_nm": {"ε1": 10, "ε2": 6.0}, "interband_ε2": {"0.5 eV": 19, "0.75 eV": 4.7, "1 eV": 1.7, "1.25 eV": 1.1, "1.5 eV": 1.3, "2 eV": 6.1, "3 eV": 12, "5 eV": 7.5}, "colour_CIELAB": {"L*": 65, "a*": 0, "b*": -6, "C*": 6}, "sunlight_absorbed_by_an_opaque_piece_percent": 63, "daylight_through_a_10_nm_film_percent": 47, "width_of_hyperbolic_range_eV": 0.24, "absorption_of_a_small_sphere_in_water_um2_per_um3": {"400 to 700 nm": 8.5, "700 to 1350 nm": 8.9}, "mean_interband_ε2_from_800_to_2500_nm": 4.1}, "structure": {"cell": {"a": 3.752, "c": 17.581}, "sites": [["Cu", "2a", 0, 0, 0], ["Cu", "8g", 0, 0.5, 0.1125], ["Se", "2b", 0, 0, 0.5], ["S", "4e", 0, 0, 0.1824]], "relaxed_in": "r²SCAN+rVV10", "starting_structure": "a calculated one from the Alexandria database"}, "ground_state": {"method": "r²SCAN+rVV10", "program": "dft", "energy_above_hull_meV_per_atom": 139, "magnetic_order": "none"}, "notes_on_the_results": {"notes": ["The free electrons' plasma energy is 2.95 eV (3.5 across c and 1.4 along c). The plasmon is given for light polarised across c, where the crystal conducts best. With the transitions between bands, the lowest plasmon lies at 1.21 eV, where that polarisation's ε₁ rises through zero and ε₂, with the free electrons' part, is 1.5. By axis, the lowest plasmons are: 1.21 eV across c and none under 8 eV (a zero at 0.78 eV is too damped) along c.", "Up to 8 eV, the mean ε₂ of the transitions between bands has local peaks of 13 at 3.2 eV, 8.8 at 5.8 eV and 7.5 at 6.7 eV. For light polarised across c, the ε₂ of the transitions between bands is already over 1 at 0.3 eV, the lowest energy that is looked at, so no onset is given. But it falls under 1 higher up. Counting only energies below 5 eV, it stays there longest from 1.09 eV, and that stretch ends at 1.47 eV. It stays under 1 from the plasmon up to 1.47 eV, which is a clear window of 0.26 eV.", "At 633 nm, depending on the polarisation, it reflects 31% across c and 35% along c, a contrast of 4 points.", "Between 0.5 and 5 eV, a small sphere of it in water absorbs with its most prominent peak at 1.09 eV, where its cross-section for each volume is 42 μm² per μm³ and ε is −3.4 + 1.9i for the polarisation that absorbs most. The sphere's plasmon needs ε₁ near −3.5 and a small ε₂.", "From 0.90 eV to 1.14 eV the crystal is hyperbolic: ε₁ is negative for one polarisation and positive for another, and in both larger in size than ε₂. The loss matters least at 1.04 eV, where ε is −5.2 + 2.2i across c and 5.8 + 2.5i along c. Its lower end is set by the positive ε₁, and just beyond it ε is 3.2 + 3.4i along c. Its upper end is set by the negative ε₁, and just beyond it ε is −1.6 + 1.6i across c."]}, "run_times": {"this_property": ["r²SCAN+rVV10 single point with independent-particle optics (8 atoms, 512 k-points, 100 bands, k·p interpolation between the k-points): 83 s on 4 vCPUs (Intel Xeon)."]}}